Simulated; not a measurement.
{"formula": "Al2W3O12", "space_group": "Pbcn", "property": "the elastic constants, and the bulk, shear and Young's moduli", "method": {"name": "small strains, starting from the crystal as relaxed in vdW-DF-cx", "program": "VASP 6.6.1", "run_in": "vdW-DF-cx", "as_run": ["VASP strained the relaxed crystal, in vdW-DF-cx."], "in_general": "The cell is strained slightly along each independent direction, its atoms are relaxed, and the elastic constants are read from the stresses, in the ground state's own method and magnetic order. The moduli are Hill's means for a dense polycrystal at 0 K. They say how a perfect crystal gives at first, and nothing of when it yields or breaks. Our DFT code, VASP or ABINIT gives the forces and stresses, and our own scripts fit the constants to them. Outside our DFT code they also relax the atoms, and they correct VASP's stress for its cutoff."}, "notes": ["VASP strained the relaxed crystal, in vdW-DF-cx."], "caution": "Some of these results are doubtful; see the notes after them.", "values": {"bulk_modulus_in_GPa": null, "shear_modulus_in_GPa": null, "Young's_modulus_in_GPa": null}, "structure": {"cell": {"a": 12.606, "b": 9.102, "c": 9.179}, "sites": [["Al", "8d", 0.1201, 0.2503, 0.0354], ["W", "4c", 0, 0.5228, 0.25], ["W", "8d", 0.1448, 0.1011, 0.3785], ["O", "8d", 0.0199, 0.1798, 0.4228], ["O", "8d", 0.062, 0.3666, 0.8849], ["O", "8d", 0.0985, 0.4085, 0.1689], ["O", "8d", 0.1394, 0.0927, 0.9045], ["O", "8d", 0.1732, 0.1344, 0.1911], ["O", "8d", 0.2436, 0.1801, 0.4925]], "relaxed_in": "vdW-DF-cx", "starting_structure": "a calculated one from the Materials Project"}, "notes_on_the_results": {"notes": ["Stiffness: a strain of about 1% moves atoms by up to 0.27 Å, too far for the stresses to be taken as linear in it, so there are no reliable elastic constants. The crystal is very soft along that motion, or unstable. Atoms of the site O3 move furthest, one of them roughly along [10−1], under the strain ε₃ = −1%, ε₆ = +1.5% (x along a and y in the plane of a and b).", "A linear fit to the stresses all the same gives, in GPa, C₁₁ = 79.0, C₁₂ = 12.0, C₁₃ = 5.4, C₂₂ = 131, C₂₃ = 27.5, C₃₃ = 111, C₄₄ = 48.9, C₅₅ = 32.8, C₆₆ = 22.0 (atoms relaxed under strains of about 1%, x along a and y in the plane of a and b). Hill's mean of those gives a bulk modulus of 43.9 GPa and a shear modulus of 37.2 GPa. These numbers may be far off, and don't count as results."]}, "run_times": {"this_calculation": ["The learned potential PET-OMat, finite-difference Hessian to precondition DFT's relaxation, 6 runs (68 atoms): 30 to 32 s each on 4 vCPUs (AMD EPYC), summing to 3.1 min.", "VASP, vdW-DF-cx relaxation in a fixed cell for the elastic constants, 6 runs (68 atoms, 24 k-points): from 2.7 h (10 steps) to 4.6 h (24 steps) on 32 vCPUs, summing to 20 h.", "Together these used 647 vCPU-hours."]}}